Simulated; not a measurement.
{"formula": "Ni4IrPd", "space_group": "P4/mmm", "property": "Bader charges", "method": {"name": "r²SCAN, with Bader's analysis of the density", "program": "our DFT code", "known_error": "In our tests on over 100 crystals, our DFT code's and VASP's mean charges of an element differed by 0.01 e in the median, and by about 0.3 e at most, in perchlorates, where our DFT code's match a calculation with all the electrons."}, "notes": ["A Bader charge is not an oxidation state: in a salt it's usually smaller, and in an alloy it also counts how the atoms share the space.", "Our own script averages the atoms' charges, and gives any maximum of the density on a bond between two like atoms of a non-metal or metalloid to those atoms.", "Electrons between the atoms, as in an electride, count as an atom's unless the density has a maximum there.", "The values leave out spin–orbit coupling.", "The remaining notes are on the crystal's structure and ground state.", "r²SCAN can give a metal moments that are too large, or that the real one lacks, and can choose the wrong order."], "values": {"mean_charges_e": {"Ni": 0.14, "Ir": -0.32, "Pd": -0.24}, "mean_basin_volumes_Å3": {"Ni": 10.6, "Ir": 15.3, "Pd": 14.5}}, "structure": {"cell": {"a": 2.616, "c": 10.575}, "sites": [["Ni", "2g", 0, 0, 0.3249], ["Ni", "2h", 0.5, 0.5, 0.1711], ["Ir", "1a", 0, 0, 0], ["Pd", "1d", 0.5, 0.5, 0.5]], "relaxed_in": "r²SCAN", "starting_structure": "a calculated one from the Alexandria database"}, "ground_state": {"method": "r²SCAN", "program": "our DFT code", "energy_above_hull_meV_per_atom": 69, "magnetic_order": "ferromagnetic"}, "run_times": {"this_property": ["Our DFT code, r²SCAN single point with Bader charges (6 atoms, 1,176 k-points, spin-polarised): 64 s on 4 vCPUs (AMD EPYC)."]}}